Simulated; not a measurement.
{"formula": "Na6(AsF6)F6", "space_group": "P-1", "property": "refractive index and optical absorption", "method": {"name": "r²SCAN by independent particles, moved to HSE06's gap, without excitons, local fields, phonons or spin–orbit coupling", "program": "dft", "known_error": "We have no test on magnets, and in our tests on 54 other crystals with direct gaps over 1.2 eV, it missed the refractive index measured below the gap by 3% on average."}, "notes": ["The onsets share the error of HSE06's gap. We have no test on such magnets, and in our tests on 44 magnetic insulators of 3d metals HSE06 missed the measured gap by 0.7 eV on average.", "Coordinates of k are in the reciprocal axes of the conventional cell.", "The remaining notes are on the crystal's structure and ground state.", "Where the moments lie on non-metals, the gap in r²SCAN can be far narrower than a hybrid functional's.", "r²SCAN can choose the wrong magnetic order, or give one to a crystal that really has none."], "caution": "Some of these results are doubtful; see the notes after them.", "structure": {"cell": {"a": 6.176, "b": 6.196, "c": 6.939, "alpha": 96.78, "beta": 105.62, "gamma": 90.15}, "sites": [["Na", "2i", 0.2543, 0.5304, 0.3523], ["Na", "2i", 0.349, 0.1075, 0.6128], ["Na", "2i", 0.3621, 0.6532, 0.8481], ["As", "1a", 0, 0, 0], ["F", "2i", 0.0147, 0.2776, 0.0848], ["F", "2i", 0.1069, 0.4136, 0.5974], ["F", "2i", 0.1163, 0.9464, 0.2465], ["F", "2i", 0.2649, 0.0193, 0.9586], ["F", "2i", 0.455, 0.6424, 0.1688], ["F", "2i", 0.4733, 0.7675, 0.5991]], "relaxed_in": "r²SCAN", "starting_structure": "a calculated one from the Alexandria database"}, "values": {"refractive_index_at_long_wavelengths": 1.45, "electronic_permittivity": 2.1, "refractive_index_at_589_nm": 1.6, "refractive_index_at_589_nm_by_polarisation": {"at 43° from c": 1.34, "at 44° from b": 1.36, "at 46° from a": 2.0}, "birefringence_at_long_wavelengths": 0.313, "birefringence_at_589_nm": 0.66, "abbe_number": null, "onset_of_direct_absorption_at_1_per_μm_eV": 2.46, "onset_above_band_gap_eV": 0.0, "onset_of_direct_absorption_at_10_per_μm_eV": 2.61, "direct_absorption_at_589_nm_per_μm": 0, "efficiency_of_an_ideal_solar_cell_0.5_μm_thick_by_direct_absorption_percent": 10.1}, "ground_state": {"method": "r²SCAN", "program": "dft", "energy_above_hull_meV_per_atom": 57, "magnetic_order": "ferromagnetic", "kind_of_order_is_decided_in_this_method": false}, "notes_on_the_results": {"notes": ["Every transition is moved up by 1.51 eV, which makes the least direct gap 2.46 eV, as in HSE06. That is also its band gap.", "The transition across r²SCAN's least direct gap, at the zone-boundary point k = (0, 0.5, −0.5), is forbidden or nearly so: its Kane energy 2|p|²/m is under 0.01 eV. No transition at that point up to 3.0 eV higher has a mean Kane energy of 1 eV.", "Some polarisation reaches 1 per μm at 2.46 eV, but from 5.27 to 6.01 eV none does, and only at 6.52 eV do they all. The first polarisation lies at 35° from a and the last at 34° from c, 67° apart. In between, the strongest absorption falls back to 0.00 per μm, at 3.74 eV.", "Up to 9 eV, the mean ε₂, smoothed by 0.1 eV, has peaks of 3.5 at 2.7 eV, 0.15 at 4.1 eV, 1.8 at 4.9 eV and 0.18 at 6.8 eV.", "The mean index rises by 0.6440 from 656 to 486 nm, for an Abbe number of 0.9, which doesn't count, since the crystal absorbs at or near those wavelengths.", "Sunlight (AM1.5G) offers 6.7 mA/cm² above the band gap of 2.46 eV, of which a film 500 nm thick on a mirror, with no reflection at its front, absorbs 5.1. With only the radiative loss of a perfect absorber with that gap, a film's efficiency would be 10.1%. That is as uncertain as the absorption near the edge.", "The shift exceeds the gap that it corrects, so the strength of the absorption near the edge is uncertain. Where that absorption is strong, the index is uncertain too, even at long wavelengths. In a magnet one shift for all transitions is crude, and those within an ion's own shell, which colour many such crystals, are missing.", "A weaker band lies below the main absorption, and the onset at 1 per μm may be either's.", "The remaining notes are on the crystal's structure and ground state.", "The crystal's relaxation moved far from the starting structure.", "The crystal's relaxation began in space group R-3 with 19 atoms in the primitive cell, and didn't keep that symmetry."]}, "run_times": {"this_property": ["HSE06 single point with band energies (19 atoms, 36 k-points, bands at 8 k-points, spin-polarised): 48 s on 16 vCPUs (Intel Xeon).", "r²SCAN single point with independent-particle optics (19 atoms, 325 k-points, 133 bands, k·p interpolation between the k-points, spin-polarised): 2.5 min on 16 vCPUs (Intel Xeon).", "r²SCAN single point with independent-particle optics (19 atoms, 325 k-points, 1 k-point for the optics, 25 empty bands, spin-polarised): 2.9 min on 16 vCPUs (Intel Xeon).", "Together these used 98 vCPU-minutes."]}}